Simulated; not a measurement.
{"formula": "Ba2PdGa4Ge3", "space_group": "P-4m2", "property": "optical response and colour of a metal", "method": {"name": "r²SCAN", "program": "dft", "known_error": "In our tests on 21 metals, its reflectance near 633 nm missed the measured one by 4 percentage points in the median, but by 19 to 28 in copper, TiN and AuAl₂, and in an earlier test by 38 in VN."}, "notes": ["The spectrum is that of independent particles, without local fields or spin–orbit coupling. The free electrons' damping isn't calculated, but taken as 0.1 eV. The transitions between bands are smeared by 0.1 eV, and their lifetimes, which would smooth peaks and dips, are left out.", "A reflectance is a flat surface's at normal incidence, and the colour is that of its mirror reflection in daylight. They and ε are means over polarisations. The film is free-standing and has that mean ε, and the sunlight is AM1.5G. The sphere is far smaller than the wavelength, and a value for a range is a mean over photon energy.", "The lowest plasmon is taken as the first energy at which ε₁ rises through zero with an ε₂ under 2, or under 5 if that zero is sharp. The strongest peak of energy loss can lie far higher. Over 8 eV ε₁ often grazes zero, so the plasmon can be many eV wide, and another zero could have counted. Its energy hasn't been tested against measurement."], "values": {"unscreened_plasma_energy_of_free_electrons_eV": 3.04, "least_unscreened_plasma_energy_over_polarisations_eV": 1.56, "polarisation_of_plasmon_and_onset": "across c", "lowest_plasmon_eV": 12.23, "interband_onset_eV": null, "reflectance_percent": {"450 nm": 56, "550 nm": 54, "633 nm": 55, "650 nm": 54}, "permittivity_at_633_nm": {"ε1": 0.74, "ε2": 22}, "interband_ε2": {"0.5 eV": 85, "0.75 eV": 40, "1 eV": 37, "1.25 eV": 32, "1.5 eV": 20, "2 eV": 21, "3 eV": 15, "5 eV": 7.3}, "colour_CIELAB": {"L*": 79, "a*": 1, "b*": -1, "C*": 2}, "sunlight_absorbed_by_an_opaque_piece_percent": 40, "daylight_through_a_10_nm_film_percent": 22, "width_of_hyperbolic_range_eV": 0.0, "absorption_of_a_small_sphere_in_water_um2_per_um3": {"400 to 700 nm": 14, "700 to 1350 nm": 5.3}, "mean_interband_ε2_from_800_to_2500_nm": 37}, "structure": {"cell": {"a": 4.615, "c": 10.536}, "sites": [["Ba", "2g", 0, 0.5, 0.2476], ["Pd", "1a", 0, 0, 0], ["Ga", "1c", 0.5, 0.5, 0.5], ["Ga", "1d", 0, 0, 0.5], ["Ga", "2g", 0, 0.5, 0.884], ["Ge", "1b", 0.5, 0.5, 0], ["Ge", "2g", 0, 0.5, 0.6282]], "relaxed_in": "r²SCAN", "starting_structure": "a calculated one from the Alexandria database"}, "ground_state": {"method": "r²SCAN", "program": "dft", "energy_above_hull_meV_per_atom": 85, "magnetic_order": "none"}, "notes_on_the_results": {"notes": ["The free electrons' plasma energy is 3.04 eV (3.6 across c and 1.6 along c). The plasmon is given for light polarised across c, where the crystal conducts best. With the transitions between bands, the lowest plasmon lies at 12.23 eV, where that polarisation's ε₁ rises through zero and ε₂, with the free electrons' part, is 0.51.", "For light polarised across c, the ε₂ of the transitions between bands is already over 1 at 0.3 eV, the lowest energy that is looked at, so no onset is given. A clear window, in which it stays under 1 just above the plasmon, is looked for only where the plasmon lies under 5 eV.", "At 633 nm, by axis, ε is −2.5 + 23i across c and 7.2 + 20i along c. Depending on the polarisation, it reflects 58% across c and 49% along c, a contrast of 8 points by the unrounded values.", "The absorption of a small sphere of it in water has no strong, clear peak between 0.5 and 5 eV, but rises to 72 μm² per μm³ by 5 eV. The sphere's plasmon needs ε₁ near −3.5 and a small ε₂.", "From 0.3 eV, the lowest energy that is looked at, to 2.65 eV, ε₁ is negative for one polarisation and positive for another, and that is the widest of several such stretches. But to count as hyperbolic it has to be larger in size than ε₂ in both, and no such range is 0.05 eV wide. Within that stretch it comes nearest at 0.74 eV, where ε is −33 + 49i across c and 20 + 30i along c."]}, "run_times": {"this_property": ["r²SCAN single point with independent-particle optics (10 atoms, 256 k-points, 128-point k-mesh for the optics, 147 bands, k·p interpolation between the k-points): 91 s on 4 vCPUs (AMD EPYC)."]}}